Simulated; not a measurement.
{"formula": "NiAu5In4", "space_group": "C2/m", "property": "electric field gradients and quadrupole couplings", "method": {"name": "r²SCAN", "program": "our DFT code", "known_error": "These runs use's own PAW data, which differ from the ground state's."}, "notes": ["The gradients are for atoms at rest. Vzz is the tensor's principal value of largest size. A coupling is the size of eQVzz/h, for the isotope's tabulated quadrupole moment Q (Stone, IAEA, INDC(NDS)-0833, 2021). A site's number counts its element's sites in the structure's order.", "Spin–orbit coupling is left out, which can move the gradients at and beside Au and In. In our tests it moved some heavy elements' by next to nothing, and Bi's in Bi₂Se₃ by over half.", "At Ni, In1 and In2, a coarser mesh of k-points may change the gradient by up to a quarter, or by 0.04 × 10²¹ V/m² where it is small."], "structure": {"cell": {"a": 18.812, "b": 4.049, "c": 5.429, "beta": 99.03}, "sites": [["Ni", "2a", 0, 0, 0], ["Au", "2c", 0, 0, 0.5], ["Au", "4i", 0.2887, 0, 0.8843], ["Au", "4i", 0.3048, 0, 0.3913], ["In", "4i", 0.1267, 0, 0.2926], ["In", "4i", 0.4319, 0, 0.1742]], "relaxed_in": "r²SCAN", "starting_structure": "a calculated one from the Alexandria database"}, "values": {"sites": {"Ni": {"Vzz_1e21_V_per_m2": -0.87, "asymmetry": 0.32, "isotope": "61Ni", "quadrupole_coupling_size_MHz": 3.42, "highest_NQR_line_MHz": 1.74}, "Au1": {"Vzz_1e21_V_per_m2": -31.3, "asymmetry": 0.37, "Vzz_axis": "along c (towards a neighbouring Ni)", "isotope": "197Au", "quadrupole_coupling_size_MHz": 414, "highest_NQR_line_MHz": 212}, "Au2": {"Vzz_1e21_V_per_m2": -19.2, "asymmetry": 0.2, "Vzz_axis": "towards a neighbouring Au", "isotope": "197Au", "quadrupole_coupling_size_MHz": 254, "highest_NQR_line_MHz": 128}, "Au3": {"Vzz_1e21_V_per_m2": -23.9, "asymmetry": 0.07, "Vzz_axis": "towards a neighbouring Au", "isotope": "197Au", "quadrupole_coupling_size_MHz": 316, "highest_NQR_line_MHz": 158}, "In1": {"Vzz_1e21_V_per_m2": -10.5, "asymmetry": 0.65, "isotope": "115In", "quadrupole_coupling_size_MHz": 196, "highest_NQR_line_MHz": 31.6}, "In2": {"Vzz_1e21_V_per_m2": 9.87, "asymmetry": 0.15, "isotope": "115In", "quadrupole_coupling_size_MHz": 184, "highest_NQR_line_MHz": 30.6}}}, "ground_state": {"method": "r²SCAN", "program": "our DFT code", "energy_above_hull_meV_per_atom": 24, "magnetic_order": "none"}, "notes_on_the_results": {"notes": ["By Löwdin's projections in our DFT code, Au1's d orbitals hold 9.63 electrons, and dxy + dx²−y² − (dxz + dyz)/2 − dz² is +0.05, with z along the axis of Vzz; Au2's d orbitals hold 9.69 electrons, and dxy + dx²−y² − (dxz + dyz)/2 − dz² is +0.02, with z along the axis of Vzz; Au3's d orbitals hold 9.69 electrons, and dxy + dx²−y² − (dxz + dyz)/2 − dz² is +0.03, with z along the axis of Vzz. These counts move charge from anions to cations, so they compare only between sites with like neighbours, and to about 0.03 electron. A positive imbalance makes Vzz more positive, but uneven p orbitals, which aren't counted, often outweigh it.", "The gradient at Au1, Au2 and Au3 is less sure than the known error says. Those of linear gold(I) were 11 to 38% too small, and those of square-planar gold(III) up to 1.9 mm/s off, most of all where the measured one is near zero.", "The gradient at Ni is less sure than the known error says. In our repeats of gradients over 0.3 × 10²¹ V/m² that passed our other checks, our DFT code's and VASP's sizes differed by over a quarter at 17 of 48 sites of Ni, against 4% of the sites of most other elements."]}, "run_times": {"this_property": ["Our DFT code, r²SCAN single point with electric field gradients (10 atoms, 1,920 k-points): 1.7 min on 16 vCPUs (Intel Xeon).", "Our DFT code, r²SCAN single point with electric field gradients on a coarser k-mesh as a check (10 atoms, 1,024 k-points): 53 s on 16 vCPUs (Intel Xeon).", "Our DFT code, r²SCAN single point (10 atoms, 480 k-points): 24 s on 16 vCPUs (AMD EPYC).", "Together these used 48 vCPU-minutes."]}}